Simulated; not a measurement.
{"material": "amorphous HfSiO₄", "defect": "Ti in place of Hf", "method": "These results are calculated by density functional theory, in the hybrid HSE06 unless a key names another functional. The film is modelled by 6 periodic cells, with no surface, which were chosen from 8 for a low energy, a wide gap and few dangling bonds. First the learned potential PET-MAD-S 1.6 quenched them from the melt at about 70 K/ps, with springs to keep hot anions from pairing. r²SCAN then aged each by keeping whichever of over 100 local disturbances lowered it, and r²SCAN+rVV10 relaxed it to zero stress. Plain r²SCAN then relaxed its atoms once more. Each site is a random Hf atom of a cell. The film only relaxes about the defect, and isn't melted or annealed with it, so an impurity that was there during growth may be bonded otherwise. Our plane-wave PAW DFT code relaxed each charge at fixed volume and spin, first in r²SCAN (500 eV) from distorted starts and from the neighbouring charges' structures, and then in HSE06 (450 eV) from the best of those, at Γ. Spin–orbit coupling and zero-point motion are left out. Charged cells have Kumagai and Oba's correction, and vertical levels that of Gake et al., both in our own code, with the film's dielectric constants from perturbation theory in r²SCAN, at Γ in one to three of its cells.", "known_error": "In our tests, mostly on vacancies, H and main-group guests in oxides and nitrides, a site's thermodynamic level in HSE06 moved by 0.05 eV in VASP at the same structures (root mean square), by 0.2 in a cell four times as large, and by 0.2 with 60% more starts, which moved a mean of six sites by 0.1. Most hardly moved, and a few by 1 eV or more. Those starts moved HSE06's vertical levels by 0.4 eV, and formation energies in both HSE06 and r²SCAN by 0.2, apart from two sites in Si₃N₄. Where we compared them, HSE06's gaps of such cells lay from about 1.5 eV under measured ones (SiO₂ and AlN) to about 1 over (Nb₂O₅), so whether a level near an edge is in a real film's gap isn't settled.", "check_against_measurements": "In HSE06, eleven vertical levels in amorphous oxides were 0.9 eV from measured absorption, photoemission and detrapping energies (root mean square), which misses our bar of 0.6, though an absorption also has the attraction that these leave out. The error in a change was 1.2 eV, against 2.1 for predicting none. HSE06's thermodynamic levels in two silicate glasses failed against redox potentials in melts: under 80% of pairs were in order, and changes were worse than predicting none. A melt compensates each charge and these cells don't, and the errors follow the defect's charge, by about 1 eV for each unit.", "definitions": "A level is the Fermi level at which two relaxed charges are equal in energy, whatever barrier lies between them. A vertical level keeps the atoms of its first charge, and has no attraction between electron and hole. Each method's edges are its own highest filled and lowest empty levels of the same cell with nothing added. They can be tail states, and they and the film's own traps can lie on the miscoordinated atoms that a fast quench leaves. U is the level at which a charge gains an electron less that at which it loses one. It is given only at sites where every carrier is on or beside the defect, and the spin on the Ti changes in both steps with no bond between anions made or broken, so its mean needn't be the difference of the mean levels. A carrier counts as spread if under about half of it lies in a sphere of 15 atoms' volume. So small a cell can't hold a shallow, hydrogen-like state. A state with no unpaired electron is spin-restricted. Each method has its own state of each charge, which is the lowest that it found, except that one with a spread carrier has to be 0.7 eV lower to count, and one with a carrier trapped elsewhere 0.5 eV. Charges that weren't tried can be lower, as the film itself can trap further carriers. A bond is any contact within 0.45 Å of the covalent radii's sum that no third atom bridges at over 80°. Formation energies have the Fermi level at the method's own valence edge, and exchange atoms with ω-Ti and hcp Hf. They leave out what the glass itself gained, where undoing the defect shows a gain. If the Ti held all the change, its formal valence would be the charge plus 4. An atom's spin or share is that in its Voronoi cell.", "charges_tried": ["+1", "0", "−1", "−2"], "site": "5 of 6", "place_angstrom": [0.06, 0.48, 0.44], "bonds_of_the_Hf_that_was_there_in_r2scan": "O at 1.94, O at 2.06, O at 2.06, O at 2.07, O at 2.09, O at 2.39 Å", "the_host_cells_atoms_by_number_of_bonds_in_r2scan": {"Hf": {"5": 5, "6": 9, "7": 4}, "O": {"2": 40, "3": 29, "4": 3}, "Si": {"4": 18}}, "structure_before_relaxing_made_from_the_r2scan_host": {"lattice_angstrom": [[11.917, 0.089, -0.048], [0.1, 10.959, -0.023], [-0.044, -0.022, 11.707]], "positions_angstrom": {"Hf1": [8.77, 1.28, 11.3], "Hf2": [3.52, 7.93, 1.06], "Hf3": [5.63, 10.28, 0.23], "Hf4": [7.26, 10.35, 9.0], "Hf5": [11.68, 1.98, 4.82], "Hf6": [3.83, 9.63, 4.35], "Hf7": [6.43, 8.06, 6.2], "Hf8": [4.87, 8.41, 9.19], "Hf9": [7.52, 6.52, 8.94], "Hf10": [10.15, 3.34, 2.2], "Hf11": [7.11, 8.44, 2.9], "Hf12": [7.24, 3.29, 9.19], "Hf13": [11.33, 5.19, 5.19], "Hf14": [0.29, 3.2, 10.49], "Hf15": [1.76, 10.79, 9.39], "Hf16": [8.92, 8.49, 11.28], "Hf17": [10.35, 4.05, 7.98], "O18": [3.36, 3.97, 8.41], "O19": [3.06, 6.53, 9.05], "O20": [10.43, 0.71, 10.25], "O21": [10.52, 1.32, 3.08], "O22": [12.01, 10.23, 8.63], "O23": [5.75, 6.94, 8.07], "O24": [9.33, 9.65, 9.22], "O25": [10.73, 4.71, 10.14], "O26": [1.11, 6.04, 4.98], "O27": [8.04, 8.33, 4.79], "O28": [8.25, 10.84, 2.82], "O29": [1.53, 7.56, 7.08], "O30": [10.36, 8.79, 5.96], "O31": [9.82, 6.41, 4.9], "O32": [5.85, 2.89, 10.71], "O33": [8.52, 4.91, 8.46], "O34": [10.9, 3.3, 6.06], "O35": [6.68, 6.6, 2.67], "O36": [0.69, 7.6, 9.62], "O37": [2.1, 0.93, 7.92], "O38": [6.04, 6.36, 5.38], "O39": [10.88, 8.17, 11.49], "O40": [10.05, 0.55, 7.5], "O41": [5.52, 9.01, 1.8], "O42": [1.62, 1.9, 5.44], "O43": [7.21, 8.32, 9.88], "O44": [6.12, 0.85, 1.35], "O45": [4.07, 4.96, 10.86], "O46": [11.17, 2.48, 0.46], "O47": [8.79, 6.39, 10.75], "O48": [5.72, 9.12, 4.58], "O49": [7.51, 0.25, 7.24], "O50": [1.34, 0.48, 1.91], "O51": [11.59, 3.72, 3.56], "O52": [8.39, 8.41, 1.4], "O53": [8.7, 1.75, 5.4], "O54": [8.72, 2.66, 7.79], "O55": [5.89, 9.38, 7.68], "O56": [8.45, 2.06, 1.49], "O57": [3.17, 10.62, 5.87], "O58": [5.26, 4.59, 3.55], "O59": [1.71, 7.49, 0.34], "O60": [3.64, 10.64, 0.53], "O61": [10.53, 9.63, 3.43], "O62": [11.61, 11.06, 5.31], "O63": [3.98, 2.03, 6.62], "O64": [7.8, 10.4, 11.31], "O65": [11.17, 5.58, 7.12], "O66": [5.84, 3.29, 7.88], "O67": [8.3, 7.44, 7.07], "O68": [1.64, 4.57, 10.28], "O69": [4.63, 8.21, 11.17], "O70": [11.74, 2.81, 8.69], "O71": [3.7, 0.37, 3.22], "O72": [0.91, 9.76, 11.18], "O73": [3.19, 7.84, 5.03], "O74": [5.96, 4.7, 0.99], "O75": [5.39, 10.35, 9.91], "O76": [4.39, 4.5, 6.05], "O77": [10.21, 10.81, 1.0], "O78": [7.63, 1.3, 9.68], "O79": [8.87, 3.71, 3.67], "O80": [2.84, 9.01, 8.9], "O81": [6.82, 2.05, 3.62], "O82": [2.78, 9.19, 2.49], "O83": [6.51, 5.19, 10.09], "O84": [8.66, 3.46, 10.85], "O85": [9.91, 4.9, 1.0], "O86": [6.94, 3.88, 5.46], "O87": [0.75, 8.63, 4.77], "O88": [1.23, 1.33, 10.74], "O89": [4.13, 6.35, 1.94], "Si90": [8.7, 1.27, 6.96], "Si91": [7.29, 1.24, 2.34], "Si92": [7.84, 2.89, 4.58], "Si93": [0.51, 8.15, 11.15], "Si94": [2.66, 1.13, 6.41], "Si95": [5.55, 4.38, 11.16], "Si96": [5.65, 4.84, 5.11], "Si97": [10.5, 10.73, 8.84], "Si98": [9.23, 7.66, 5.71], "Si99": [9.9, 10.86, 2.62], "Si100": [9.46, 4.92, 11.15], "Si101": [11.31, 9.56, 4.89], "Si102": [1.93, 7.63, 8.61], "Si103": [4.38, 3.44, 7.26], "Si104": [5.5, 5.56, 2.29], "Si105": [2.92, 10.8, 1.99], "Si106": [3.04, 4.97, 9.63], "Si107": [1.69, 7.47, 5.45], "Ti108": [0.06, 0.48, 0.44]}}, "gap_in_hse06_ev": 5.92, "gap_in_r2scan_ev": 4.71, "levels": [{"charges": "+1/0", "above_valence_edge_in_hse06_ev": 0.57, "below_conduction_edge_in_hse06_ev": 5.35, "above_valence_edge_in_r2scan_ev": -0.14, "notes_on_hse06": ["Here a carrier lies mainly on the film's atoms beyond the defect's first neighbours at charge +1, in a trap that the film has anyway or that the defect made."]}, {"charges": "0/−1", "above_valence_edge_in_hse06_ev": 3.61, "below_conduction_edge_in_hse06_ev": 2.31, "above_valence_edge_in_r2scan_ev": 3.08}, {"charges": "−1/−2", "above_valence_edge_in_hse06_ev": 5.51, "below_conduction_edge_in_hse06_ev": 0.41, "above_valence_edge_in_r2scan_ev": 4.6}], "vertical_levels": [{"from_charge": "0", "to_charge": "−1", "above_valence_edge_in_hse06_ev": 4.92, "below_conduction_edge_in_hse06_ev": 1.0}, {"from_charge": "−1", "to_charge": "0", "above_valence_edge_in_hse06_ev": 2.33, "below_conduction_edge_in_hse06_ev": 3.59}, {"from_charge": "−2", "to_charge": "−1", "above_valence_edge_in_hse06_ev": 4.1, "below_conduction_edge_in_hse06_ev": 1.82}], "u_by_charge_in_hse06_ev": {"−1": 1.89}, "states_in_hse06": [{"charge": "+1", "unpaired_electrons": 1, "carriers": "some trapped elsewhere in the film", "lowest_of_the_charges_tried_at_fermi_levels": "below 0.57 eV", "formation_energy_in_r2scan_ev": 1.29, "correction_included_in_hse06_ev": 0.02, "bonds_of_the_added_Ti": "O at 1.78, O at 1.92, O at 1.94, O at 1.97, O at 2.01, O at 2.38 Å", "atoms_with_most_spin": [{"atom": "O32", "spin": 0.82, "from_the_added_atom_angstrom": 6.3, "bonds": "Si at 1.68, Hf at 2.33 Å"}, {"atom": "O66", "spin": 0.13, "from_the_added_atom_angstrom": 7.4, "bonds": "Si at 1.61, Hf at 1.94 Å"}], "other_minima": [{"uncorrected_energy_over_this_in_hse06_ev": 0.56, "unpaired_electrons": 1}], "unpaired_electrons_tried_in_either_method": [1], "starts": {"HSE06": 3, "r²SCAN": 10}, "largest_force_ev_per_angstrom": 0.035, "relaxed_positions_of_atoms_that_moved_over_0.15_angstrom": {"O32": [5.65, 2.9, 10.69], "O50": [1.24, 0.44, 1.73], "O66": [5.69, 3.28, 8.19], "O71": [3.55, 0.41, 3.16], "O72": [0.77, 9.84, 11.19]}}, {"charge": "0", "unpaired_electrons": 0, "lowest_of_the_charges_tried_at_fermi_levels": "above 0.57 eV and below 3.61 eV", "formation_energy_in_r2scan_ev": 1.15, "bonds_of_the_added_Ti": "O at 1.79, O at 1.92, O at 1.95, O at 1.96, O at 2.00, O at 2.35 Å", "unpaired_electrons_tried_in_either_method": [0], "starts": {"HSE06": 1, "r²SCAN": 10}, "largest_force_ev_per_angstrom": 0.016, "relaxed_positions_of_atoms_that_moved_over_0.15_angstrom": {"O50": [1.22, 0.44, 1.72], "O71": [3.53, 0.42, 3.17]}}, {"charge": "−1", "unpaired_electrons": 1, "carriers": "on or beside the defect", "lowest_of_the_charges_tried_at_fermi_levels": "above 3.61 eV and below 5.51 eV", "formation_energy_in_r2scan_ev": 4.23, "correction_included_in_hse06_ev": 0.33, "bonds_of_the_added_Ti": "O at 1.85, O at 2.03, O at 2.04, O at 2.10, O at 2.12, O at 2.34 Å", "atoms_with_most_spin": [{"atom": "Ti108", "spin": 0.89}], "unpaired_electrons_tried_in_either_method": [1], "starts": {"HSE06": 1, "r²SCAN": 10}, "largest_force_ev_per_angstrom": 0.013, "relaxed_positions_of_atoms_that_moved_over_0.15_angstrom": {"Hf1": [8.93, 1.31, 11.34], "O46": [11.01, 2.4, 0.4], "O50": [1.28, 0.46, 1.76]}}, {"charge": "−2", "unpaired_electrons": 2, "carriers": "on or beside the defect", "lowest_of_the_charges_tried_at_fermi_levels": "above 5.51 eV", "formation_energy_in_r2scan_ev": 8.84, "correction_included_in_hse06_ev": 0.98, "bonds_of_the_added_Ti": "O at 1.99, O at 2.09, O at 2.16, O at 2.23, O at 2.29, O at 2.38 Å", "atoms_with_most_spin": [{"atom": "Ti108", "spin": 1.6}], "other_minima": [{"uncorrected_energy_over_this_in_hse06_ev": 0.52, "unpaired_electrons": 0}], "unpaired_electrons_tried_in_either_method": [0, 2], "starts": {"HSE06": 2, "r²SCAN": 16}, "largest_force_ev_per_angstrom": 0.029, "relaxed_positions_of_atoms_that_moved_over_0.15_angstrom": {"Hf1": [8.95, 1.34, 11.38], "Hf2": [3.12, 7.81, 0.86], "Hf3": [5.55, 10.44, 0.31], "Hf6": [3.84, 9.55, 4.13], "Hf14": [0.23, 2.9, 10.5], "Hf15": [1.77, 10.59, 9.45], "O18": [3.41, 3.66, 8.46], "O19": [2.8, 6.15, 8.81], "O29": [1.55, 7.54, 6.91], "O35": [6.52, 6.69, 2.68], "O36": [0.66, 7.48, 9.45], "O37": [2.23, 0.59, 7.89], "O38": [5.85, 6.39, 5.49], "O39": [10.88, 8.29, 11.31], "O41": [5.62, 9.26, 1.9], "O42": [1.68, 1.77, 5.51], "O44": [6.11, 1.02, 1.35], "O46": [10.92, 2.39, 0.39], "O50": [1.21, 0.52, 1.82], "O57": [3.24, 10.48, 5.71], "O58": [5.11, 4.71, 3.58], "O59": [1.43, 7.02, 0.25], "O60": [3.64, 10.92, 0.47], "O63": [4.07, 1.83, 6.63], "O68": [1.66, 4.21, 10.36], "O69": [4.46, 8.26, 11.23], "O71": [3.56, 0.34, 3.15], "O72": [1.34, 9.4, 11.18], "O73": [3.07, 7.78, 4.74], "O74": [5.8, 4.79, 1.01], "O76": [4.38, 4.33, 6.08], "O80": [2.92, 8.74, 8.82], "O82": [2.72, 9.21, 2.24], "O86": [6.94, 4.02, 5.39], "O87": [0.62, 8.53, 4.64], "O88": [1.29, 1.19, 10.6], "O89": [3.98, 6.45, 1.91], "Si93": [0.51, 7.99, 11.01], "Si94": [2.75, 0.93, 6.41], "Si102": [1.92, 7.44, 8.45], "Si103": [4.44, 3.25, 7.28], "Si104": [5.34, 5.66, 2.3], "Si105": [2.77, 10.88, 1.86], "Si106": [2.95, 4.72, 9.59], "Si107": [1.62, 7.41, 5.28], "Ti108": [0.01, 0.32, 0.24]}}]}